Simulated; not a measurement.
{"formula": "K3TbSi2O7", "space_group": "P6_3/mcm", "property": "effective masses", "method": {"name": "r²SCAN without spin–orbit coupling or phonons, as the bare bands' conductivity masses, averaged over each edge's carriers at 300 K", "program": "Our DFT code and BoltzTraP2 26.3.1", "known_error": "We have no test with 4f electrons in the core, and in our tests against HSE06 with spin–orbit coupling, r²SCAN's mean masses were 8% off for the electrons of 12 semiconductors and 13% off for the holes of nine, which were mostly too light."}, "notes": ["A carrier's mass is the harmonic mean over directions.", "The distance to the next band is the least at one k-point, among the states within 0.1 eV of the edge.", "Real 4f levels, which are left out, can lie within the gap, and then take the place of a band edge.", "The remaining notes are on the crystal's structure and ground state.", "Tb is calculated as trivalent, with its 4f electrons held in the core, so their moment and levels are left out. Its PAW file is pslibrary's, regenerated with an added f projector that was set by agreement with VASP.", "Tb's filled 4f level can really lie above the anions' bands, and narrow the gap greatly.", "The gap in r²SCAN is usually too narrow, unless a real 4f level lies inside it."], "caution": "The crystal's structure or ground state is in some doubt; see the notes after the results.", "values": {"electron_mass_mₑ": 0.58, "electron_masses_by_direction_mₑ": {"in the ab plane": 0.62, "along c": 0.52}, "electron_density_of_states_mass_mₑ": 0.57, "effective_density_of_conduction_states_at_300_K_per_cm3": 1.1e+19, "conduction_bottom_at": "Γ", "distance_to_the_next_conduction_band_eV": 0.52, "hole_mass_mₑ": 2.2, "hole_masses_by_direction_mₑ": {"in the ab plane": 1.6, "along c": 11}, "hole_density_of_states_mass_mₑ": 2.6, "effective_density_of_valence_states_at_300_K_per_cm3": 1e+20, "valence_top_at": "Γ", "distance_to_the_next_valence_band_eV": 0.0}, "structure": {"cell": {"a": 9.889, "c": 14.387}, "sites": [["K", "2b", 0, 0, 0], ["K", "4c", "1/3", "2/3", 0.25], ["K", "12k", 0.3316, 0, 0.0899], ["Tb", "2a", 0, 0, 0.25], ["Tb", "4d", "1/3", "2/3", 0], ["Si", "12k", 0.3414, 0, 0.643], ["O", "6g", 0.5934, 0, 0.25], ["O", "12k", 0.1776, 0, 0.6471], ["O", "24l", 0.1549, 0.4767, 0.5922]], "relaxed_in": "r²SCAN", "starting_structure": "a measured one from the Crystallography Open Database"}, "ground_state": {"method": "r²SCAN", "program": "our DFT code", "energy_above_hull_meV_per_atom": 0, "magnetic_order_without_4f_moments": "none"}, "notes_on_the_results": {"notes": ["The remaining notes are on the crystal's structure and ground state.", "Learned potentials relaxed some other structures of this formula and put them higher, and DFT didn't calculate them, so one may still be lower."]}, "run_times": {"this_property": ["Our DFT code, r²SCAN single point with band energies, 6 runs (78 atoms, 18 k-points): from 42 s (bands at 10 k-points) to 13 min (bands at 320 k-points) on 16 vCPUs (Intel Xeon), summing to 28 min.", "BoltzTraP2, band interpolation and Boltzmann transport (78 atoms, 14 bands, 166 irreducible k-points): 5 s on 4 vCPUs (AMD EPYC).", "Together these used 7.6 vCPU-hours."]}}